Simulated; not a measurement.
{"formula": "Dy3NiGaSe7", "space_group": "P6_3", "property": "electric field gradients and quadrupole couplings", "method": {"name": "r²SCAN", "program": "our DFT code", "known_error": "In our tests on 74 crystals, none a known magnet or with a U, 83 quadrupole couplings lay typically 10% from the measured ones, but small ones can be far off, and in four salts with nearly degenerate d orbitals Fe's Mössbauer splittings were mostly 1.6 to 3 times too large."}, "notes": ["The gradients are for atoms at rest. Vzz is the tensor's principal value of largest size. A coupling is the size of eQVzz/h, for the isotope's tabulated quadrupole moment Q (Stone, IAEA, INDC(NDS)-0833, 2021). A site's number counts its element's sites in the structure's order.", "The gradient at Ni is less sure than the known error says. In our repeats of gradients over 0.3 × 10²¹ V/m² that passed our other checks, our DFT code's and VASP's sizes differed by over a quarter at 17 of 48 sites of Ni and 12 of 44 of Ir, against 4% of all others.", "The gradients are those of the magnetic state, whose order, uneven filling of the orbitals or slight distortion can give a site a gradient or an asymmetry that the structure's symmetry forbids. Where it makes a site's atoms differ, the largest is given. An NQR line leaves out the hyperfine field of that order, which would split it.", "Any hyperfine field from the 4f moments of Dy is left out.", "The remaining notes are on the crystal's structure and ground state.", "Dy is calculated as trivalent, with its 4f electrons held in the core, so their moment and levels are left out. Its PAW file is pslibrary's, regenerated with an added f projector that was set by agreement with VASP.", "r²SCAN can choose the wrong magnetic order, or give one to a crystal that really has none."], "caution": "The crystal's structure or ground state is in some doubt; see the notes after the results.", "values": {"sites": {"Dy": {"Vzz_1e21_V_per_m2": null}, "Ni": {"Vzz_1e21_V_per_m2": 1.12, "asymmetry": 0.01, "isotope": "61Ni", "quadrupole_coupling_size_MHz": 4.4, "highest_NQR_line_MHz": 2.2}, "Ga": {"Vzz_1e21_V_per_m2": 0.67, "asymmetry": 0.0, "Vzz_axis": "along c (towards a neighbouring Se)", "isotope": "69Ga", "quadrupole_coupling_size_MHz": 2.79, "highest_NQR_line_MHz": 1.39}, "Se1": {"Vzz_1e21_V_per_m2": 17.9, "asymmetry": 0.0}, "Se2": {"Vzz_1e21_V_per_m2": 13.5, "asymmetry": 0.15}, "Se3": {"Vzz_1e21_V_per_m2": -7.73, "asymmetry": 0.21}}}, "structure": {"cell": {"a": 9.965, "c": 6.469}, "sites": [["Dy", "6c", 0.1597, 0.376, 0], ["Ni", "2a", 0, 0, 0.1676], ["Ga", "2b", "1/3", "2/3", 0.5761], ["Se", "2b", "1/3", "2/3", 0.2079], ["Se", "6c", 0.0841, 0.5631, 0.7327], ["Se", "6c", 0.1047, 0.235, 0.404]], "relaxed_in": "r²SCAN", "starting_structure": "a calculated one from the Materials Project"}, "ground_state": {"method": "r²SCAN", "program": "our DFT code", "energy_above_hull_meV_per_atom": 26, "magnetic_order_without_4f_moments": "antiferromagnetic"}, "notes_on_the_results": {"notes": ["In 10²¹ V/m², Vzz comes out as −10.5 (asymmetry 0.20) at Dy. That isn't given as a value, since the 4f electrons are frozen as a round shell, which leaves out their own gradient.", "By Löwdin's projections, Ga's p orbital along the axis of Vzz holds 0.60 electrons, and the two across it 0.59 each on average. These counts move charge from anions to cations, so they compare only between sites with like neighbours, and to about 0.03 electron. In our tests an imbalance of under 0.2 electron followed the gradient poorly.", "The remaining notes are on the crystal's structure and ground state.", "Without a U, the gap in r²SCAN of a compound with moments on an open d shell can be several times too narrow."]}, "run_times": {"this_property": ["Our DFT code, r²SCAN single point with electric field gradients (48 atoms, 40 k-points, spin-polarised): 8.4 min on 16 vCPUs (AMD EPYC).", "Our DFT code, r²SCAN single point (48 atoms, 40 k-points, spin-polarised): 9.7 min on 16 vCPUs (AMD EPYC).", "Together these used 4.8 vCPU-hours."]}}